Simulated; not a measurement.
{"property": "core-level binding energies and their shifts (XPS)", "surface": "amorphous HfO₂ with 6.7 OH per nm²", "species": "InMe3 (trimethylindium), adsorbed whole. Its In is bonded to 1 O of the surface.", "structure_from": "r²SCAN+rVV10 in our DFT code relaxed it, after a search with a learned potential. It's the lowest structure found in which the adsorbate stays whole, and its reactions, which may lead lower, weren't searched for. In that functional it lies at -1.22 eV from the clean slab and the free adsorbate.", "series": ["Core levels after adsorption of the compounds MMe3 on amorphous HfO₂ with 6.7 OH per nm², changing the central atom M", "Core levels after adsorption of InMe3 on hydroxylated amorphous oxides, changing the oxide", "Core levels after adsorption of InMe3 on hydroxylated HfO₂, changing its form and face", "Core levels after adsorption of InMe3 on amorphous HfO₂, changing how the surface is ended"], "slab": "The slab was cut from a glass that the learned potential PET-MAD-S 1.6 quenched from the melt, and that r²SCAN+rVV10 relaxed to zero stress. Its lower part is held, and carries three split water molecules. That potential placed the water, and annealed the slab, and r²SCAN+rVV10 then chose among several forms. Here its cell has 63 O, 28 Hf, 23 H, In and 3 C in all, on 1.19 nm², which makes 0.84 of the added species per nm². This is one patch of 1.2 nm² of one glass, whose sites differ from each other and from other patches'.", "definition": "A binding energy is the energy that takes one electron out of that atom's core shell, with the other electrons relaxed and the nuclei held, as in the main line of an X-ray photoelectron spectrum (XPS). It counts from the clean face's vacuum level, with the substrate's own lines held where they are on the clean face, as spectra are aligned in practice. A measured spectrum counts from the sample's Fermi level, and so lies several eV lower, so it's the distances between the lines here, the substrate's included, that compare with one. A shift is this line less the other, so that a positive one is a higher binding energy. Its initial-state part is the change in the depth of the shell's Kohn–Sham level without a hole, and its final-state part is the rest, which is negative where the hole is better screened. Satellites, multiplets and vibrations are left out.", "method": "Plane-wave PAW DFT in VASP 6.6.1, in r²SCAN, HSE06 and PBEsol, all on that one structure, with a cutoff of 450 eV, real-space projectors, Gaussian smearing of 0.05 eV, the Γ point, and the Coulomb kernel cut off across the vacuum. The PAW files are O, Hf_sv_GW, H, In_d and C. Each energy is the difference of two self-consistent total energies, with and without the hole (ΔSCF). The hole is spherical and has no spin, and the rest of the core is frozen. The runs have no spin. The electron leaves the slab. Our own classical correction turns the thin slab, with a hole in every cell, into a thick solid with one hole. It treats the hole as a charge in a layered dielectric (after Komsa and Pasquarello, Phys. Rev. Lett. 110, 095505, 2013), whose permittivity is the slab's own answer to a field in r²SCAN. With a hole the bands' fillings are held, with few or no empty bands, so VASP's warnings of too few bands and of their order are expected. The energy is minimised until a step gains under 3 meV, or for at most 16 steps (twice, if those still gain over 30), in PBEsol from the ground state's orbitals, and then in each other functional from the last one's. That aims at the state which grows out of the ground state, though where the hole pulls an empty level down, electrons can drift into it. Charges are Bader's, from critic2, and count the hole's own. They're only a rough guide to a shift, since a hole makes its atom's basin swell, and the border between two atoms of one element moves easily. So a species' gain of Bader electrons overstates what the hole draws from the slab, most of all where its atom is bonded to the surface. A bond here is a distance within about 0.4 Å of the sum of two covalent radii.", "scale": "The calculation gives only differences, so each functional is made to match one measured line of each element, which no shift depends on: In 3d5/2 at 443.9 eV from the Fermi level in indium (as given by the X-Ray Data Booklet), with HSE06 made to match r²SCAN on InMe3 gas instead; C 1s at 290.84 eV in CH4 gas (as given by Wang and Chong, 2025); O 1s at 539.9 eV in H2O gas (as given by Ozaki et al., 2016); Hf 4f7/2 at 14.2 eV from the Fermi level in hafnium (as given by the X-Ray Data Booklet), with HSE06 made to match r²SCAN on HfCl4 gas instead. ", "known_errors": "Our lab check was on OH, water and small molecules on oxides, half of them on TiO₂. r²SCAN missed 14 measured shifts between two lines of one element in one sample by 0.30 eV on average, or 11% of their mean size (HSE06 by 0.31 eV and PBEsol by 0.29 eV), and by 1.1 at most, and had the right sign in 14 of the 14 of 0.2 eV or more. It missed 4 distances between lines of unlike elements by 0.34 eV on average, or 0.16% (HSE06 by 0.26 eV and PBEsol by 0.53 eV), and by 0.5 at most. That met our own marks. It had no case like this one, with such a species on this sort of substrate, so these values' errors may be larger. The scale of In and Hf is set in a metallic crystal, and carries over to other materials less well. On such scales r²SCAN's binding energies of gases were off from measurements by -0.1 to +0.1 eV for Sn, -1.2 to -0.3 eV for Ti, -1.1 to -0.3 eV for Cr, +0.3 to +0.4 eV for Fe and +0.2 to +0.9 eV for Co (at most 0.3%), and no other element was tested. A distance between such a line and another element's has that error too, and shifts between like compounds should be surer. On the molecules by which we chose the PAW files, r²SCAN's shifts differed on average from those of all-electron PySCF, whose whole core relaxes, by 0.04 eV for In (2%; 3 molecules; 0.08 eV in the final-state part alone), 0.05 eV for C (1%; 10 molecules; 0.03 eV in the final-state part alone), 0.03 eV for O (2%; 8 molecules; 0.05 eV in the final-state part alone) and 0.04 eV for Hf (2%; 3 molecules; 0.25 eV in the final-state part alone). In tests on a few insulators and semiconductors, a line moved by 0.03 eV on average and 0.16 at most with the holes twice as far apart, at the same coverage (21 holes, in PBEsol); by 0.03 eV on average and 0.10 at most with a thicker slab (9 holes, in PBEsol); by 0.01 eV on average and 0.08 at most with a finer k-mesh (15 holes, in PBEsol); by 0.03 eV on average and 0.13 at most with a cutoff of 600 eV and exact projectors (9 holes, in r²SCAN). Between our thin slabs of one compound, the distance of the substrate's own lines from each other varies by up to about 0.4 eV (0.7 in SrTiO₃). No shift of a surface species from a free molecule was checked against measurements, and such a one also has the error of the face's vacuum level. The lines are for this coverage, and include the field of the species in the other cells. In three PBEsol tests outside metals, a quarter of the coverage moved a line by 0.14 to 0.37 eV, or 14 to 27% of the species' change to the vacuum level. A line also depends on its structure: bonds 0.02 Å shorter moved one molecule's Hf 4f by 0.22 eV.", "substrate": {"about": "Its own lines are of a hole on one atom near the clean slab's middle, which is only 6 Å under its outermost atoms, moved by their initial-state shifts to the mean of that element's atoms there.", "binding_energy_eV": {"Hf 4f7/2": {"r²SCAN": 20.53, "HSE06": 20.5, "PBEsol": 20.19}, "O 1s": {"r²SCAN": 534.35, "HSE06": 534.35, "PBEsol": 534.51}}, "standard_deviation_of_those_atoms'_levels_in_r²SCAN_eV": {"Hf": 0.2, "O": 0.3}, "electronic_permittivity_in_the_slab's_middle_in_r²SCAN": 4.4, "change_of_the_vacuum_level_from_the_clean_face's_in_r²SCAN_eV": 0.53}, "lines": [{"line": "In 3d5/2", "atom": "In1", "which_is": "In in InMe3, bonded to 3 C, and to O of the surface", "atoms_like_it_with_itself": 1, "bond_lengths_ang": {"C": [2.18, 2.19, 2.22], "surface O": [2.35]}, "height_over_the_clean_face's_outermost_heavy_atom_ang": -0.2, "binding_energy_eV": {"r²SCAN": 447.96, "HSE06": 447.97, "PBEsol": 447.94}, "shifts": [{"from": "free InMe3's In bonded to 3 C", "eV": {"r²SCAN": -2.53, "HSE06": -2.52, "PBEsol": -2.56}, "initial-state_part_in_r²SCAN_eV": -1.27, "final-state_part_in_r²SCAN_eV": -1.26}], "in_r²SCAN": {"bader_charge_without_and_with_the_hole_e": [1.26, 1.62], "species'_gain_of_bader_electrons_with_the_hole": 0.14, "correction_for_the_hole's_images_already_included_eV": 2.84}}, {"line": "C 1s", "atom": "C2", "which_is": "C in InMe3, bonded to 3 H and In", "atoms_like_it_with_itself": 3, "bond_lengths_ang": {"H": [1.09, 1.09, 1.09], "In": [2.19]}, "height_over_the_clean_face's_outermost_heavy_atom_ang": -0.3, "binding_energy_eV": {"r²SCAN": 287.27, "HSE06": 287.31, "PBEsol": 287.36}, "shifts": [{"from": "free InMe3's C bonded to 3 H and In", "eV": {"r²SCAN": -2.08, "HSE06": -2.07, "PBEsol": -2.11}, "initial-state_part_in_r²SCAN_eV": -0.94, "final-state_part_in_r²SCAN_eV": -1.14}], "in_r²SCAN": {"bader_charge_without_and_with_the_hole_e": [-0.34, -1.21], "species'_gain_of_bader_electrons_with_the_hole": 0.09, "range_of_the_like_atoms'_initial-state_shifts_from_this_one_eV": [-0.01, 0.19], "correction_for_the_hole's_images_already_included_eV": 2.84}}, {"line": "O 1s", "atom": "O3", "which_is": "surface O bonded to 3 Hf, and to In of the species", "atoms_like_it_with_itself": 1, "bond_lengths_ang": {"Hf": [2.17, 2.26, 2.31], "species In": [2.35]}, "height_over_the_clean_face's_outermost_heavy_atom_ang": -2.5, "binding_energy_eV": {"r²SCAN": 534.38, "HSE06": 534.38, "PBEsol": 534.51}, "shifts": [{"from": "the substrate's own line", "eV": {"r²SCAN": 0.03, "HSE06": 0.03, "PBEsol": 0.0}, "initial-state_part_in_r²SCAN_eV": 0.23, "final-state_part_in_r²SCAN_eV": -0.2}], "in_r²SCAN": {"bader_charge_without_and_with_the_hole_e": [-1.36, -0.84], "correction_for_the_hole's_images_already_included_eV": 2.54}}], "agreement_of_the_functionals": {"shifts_whose_sign_they_agree_on": 2, "shifts_whose_sign_they_disagree_on": 0, "other_shifts_within_0.1_eV_of_zero_in_one_or_more": 1, "their_mean_span": "0.04 eV, or 2% of the shifts' mean size"}, "clean_face's_top_atoms'_binding_energies_in_r²SCAN_eV": ["O bonded to H and 2 Hf, 2.6 Å deep: 535.39", "O bonded to H and 2 Hf, 1.3 Å deep: 536.52", "O bonded to H and Hf, 1.5 Å deep: 535.20", "O bonded to 3 Hf, 3.4 Å deep: 534.43", "O bonded to 4 Hf, 3.5 Å deep: 533.94", "O bonded to 4 Hf, 3.2 Å deep: 534.44"], "structure": {"about": "In Å, with z along the outward normal. The atoms with lines are numbered, and the rest of the species and the slab's nearest atoms follow.", "cell_ang": [[11.045, 0.0, 0.0], [-0.301, 10.819, 0.0], [0.0, 0.0, 24.0]], "atoms": ["In1 0.00 0.00 0.00", "C2 -0.65 2.09 -0.02", "O3 0.37 -0.35 -2.30", "H -0.25 2.63 -0.88", "H -0.31 2.59 0.89", "H -1.74 2.15 -0.06", "C -1.34 -1.67 0.37", "H -2.37 -1.46 0.08", "H -1.33 -1.89 1.45", "H -1.01 -2.56 -0.16", "C 2.01 -0.20 0.92", "H 2.85 -0.14 0.22", "H 2.14 0.63 1.63", "H 2.10 -1.12 1.50", "H 2.44 -2.03 -0.26", "Hf 1.33 -2.20 -2.88", "Hf -1.53 -0.38 -3.51", "H 1.99 1.74 -0.75", "Hf 1.66 1.15 -3.49", "O 0.67 3.08 -3.20", "O -0.15 0.92 -4.50", "O 2.52 1.75 -1.56", "O 2.38 -0.85 -4.00", "O -0.23 -2.08 -4.31", "O 2.32 -2.53 -1.08", "O -2.21 -2.13 -2.65", "O -2.03 1.54 -2.87", "O -0.17 6.89 -2.44", "O -5.04 -1.31 -1.31", "H 0.77 5.94 -0.56", "H -5.61 -1.79 -0.70", "H -5.51 0.82 -1.23", "O 1.45 5.42 -1.01", "O -6.74 -3.43 0.25", "Hf -1.17 2.91 -4.26", "Hf 0.95 5.17 -3.08", "Hf -4.25 -2.28 -2.86"]}, "run_times": ["the ground state of a slab in VASP, in PBEsol and then r²SCAN and then HSE06, with its answer to a field (118 atoms): 2,390 s on 16 vCPUs (AMD EPYC).", "a core hole of a slab in VASP, in PBEsol and then r²SCAN and then HSE06, 3 runs (118 atoms): 1,150 to 1,816 s each on 16 vCPUs (AMD EPYC, Intel Xeon)."]}